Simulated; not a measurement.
{"series": "HfO2 with 1 X on cation sites and 1 H on anion sites, in a cell of 32 formula units, stress-free", "what_changes": "the element X", "about": "These values are gathered from the members' own records, and the series may have further members that aren't given here. A pair of members is compared in the methods that have both. The methods disagree on it if two put it in opposite orders, each by more than any stated margin, and it's otherwise too close to tell if one is within that margin. Signs are counted likewise. A percentage is null where the mean size is within the margin. Agreement between methods doesn't show that they're right.", "quantities": [{"quantity": "the monoclinic (P2₁/c) phase's energy over the polar phase's, in meV per formula unit", "methods_and_checks": ["DFT, from structures that the learned potential PET-MAD proposed. Each semilocal functional has its own relaxations, and any other method is a single point on those of r²SCAN+rVV10. The nearest checks against measurements follow, for r²SCAN+rVV10. The tetragonal phase's energy over the monoclinic's at 0 K, against the heats of that change in hot HfO2 and ZrO2: 28% too high on 2 values (mark 30%); the change is 98% off. This missed our marks. Whether the dopants with which one lab found a high remanent polarisation (Y, La, Sr, Ba, Nd, Sm and Er) favour polar over monoclinic HfO2, at 6.25%, more than those with a low one (Al, Ga, In, Mg, Co and Ni): 42 of 42 pairs go the right way. This met our marks. The order within either group wasn't tested. Which way HfO2's phases move with more Y, Sr, Ba, Mg or Ce, against experiment: 5 of 6 go the right way. This met our marks. The wrong one is Mg's."], "members": [{"member": "Al", "r²SCAN+rVV10": -38.0, "r²SCAN": -56.7, "PBEsol": -54.8, "LDA": -43.4, "HSE06": -66.7}, {"member": "Sc", "r²SCAN+rVV10": -46.4, "r²SCAN": -63.8, "PBEsol": -62.5, "LDA": -51.5, "HSE06": -71.6}, {"member": "Y", "r²SCAN+rVV10": -40.5, "r²SCAN": -58.0, "PBEsol": -57.1, "LDA": -45.9, "HSE06": -66.4}, {"member": "La", "r²SCAN+rVV10": -29.8, "r²SCAN": -46.8, "PBEsol": -46.0, "LDA": -34.3, "HSE06": -55.0}], "agreement": {"margin": 2.0, "all methods": {"on_each_member's_sign": {"agree": 4, "disagree": 0}, "on_each_pair's_order": {"agree": 5, "disagree": 0, "too_close_to_tell": 1}}, "r²SCAN against r²SCAN+rVV10": {"on_each_member's_sign": {"agree": 4, "disagree": 0}, "on_each_pair's_order": {"agree": 5, "disagree": 0, "too_close_to_tell": 1}, "mean_difference": -17.6, "mean_absolute_difference_as_percent_of_the_mean_size": 45.6, "mean_absolute_difference_in_changes_between_members_as_percent_of_their_mean_size": 9.9}, "PBEsol against r²SCAN+rVV10": {"on_each_member's_sign": {"agree": 4, "disagree": 0}, "on_each_pair's_order": {"agree": 6, "disagree": 0}, "mean_difference": -16.4, "mean_absolute_difference_as_percent_of_the_mean_size": 42.5, "mean_absolute_difference_in_changes_between_members_as_percent_of_their_mean_size": 4.8}, "LDA against r²SCAN+rVV10": {"on_each_member's_sign": {"agree": 4, "disagree": 0}, "on_each_pair's_order": {"agree": 6, "disagree": 0}, "mean_difference": -5.1, "mean_absolute_difference_as_percent_of_the_mean_size": 13.2, "mean_absolute_difference_in_changes_between_members_as_percent_of_their_mean_size": 5.7}, "HSE06 against r²SCAN+rVV10": {"on_each_member's_sign": {"agree": 4, "disagree": 0}, "on_each_pair's_order": {"agree": 5, "disagree": 0, "too_close_to_tell": 1}, "mean_difference": -26.2, "mean_absolute_difference_as_percent_of_the_mean_size": 67.9, "mean_absolute_difference_in_changes_between_members_as_percent_of_their_mean_size": 21.4}}}, {"quantity": "the tetragonal (P4₂/nmc) phase's energy over the polar phase's, in meV per formula unit", "methods_and_checks": ["DFT, from structures that the learned potential PET-MAD proposed. Each semilocal functional has its own relaxations, and any other method is a single point on those of r²SCAN+rVV10. The nearest checks against measurements follow, for r²SCAN+rVV10. The tetragonal phase's energy over the monoclinic's at 0 K, against the heats of that change in hot HfO2 and ZrO2: 28% too high on 2 values (mark 30%); the change is 98% off. This missed our marks. Whether the dopants with which one lab found a high remanent polarisation (Y, La, Sr, Ba, Nd, Sm and Er) favour polar over monoclinic HfO2, at 6.25%, more than those with a low one (Al, Ga, In, Mg, Co and Ni): 42 of 42 pairs go the right way. This met our marks. The order within either group wasn't tested. Which way HfO2's phases move with more Y, Sr, Ba, Mg or Ce, against experiment: 5 of 6 go the right way. This met our marks. The wrong one is Mg's."], "members": [{"member": "Al", "note": "Its own record lists a doubt. The cell that is listed as tetragonal is so only on average. It has distorted with the cell's own period, and only 45% of the Hf and Zr that could have eight bonds keep them. An undistorted tetragonal phase would lie higher.", "r²SCAN+rVV10": 58.8, "r²SCAN": 54.4, "PBEsol": 52.6, "LDA": 53.2, "HSE06": 48.2}, {"member": "Sc", "r²SCAN+rVV10": 77.9, "r²SCAN": 79.6, "PBEsol": 72.3, "LDA": 65.1, "HSE06": 74.3}, {"member": "Y", "note": "Its own record lists a doubt. In r²SCAN, the tetragonal phase distorted past our own limits for counting it as that phase.", "r²SCAN+rVV10": 75.2, "PBEsol": 69.5, "LDA": 62.1}, {"member": "La", "r²SCAN+rVV10": 83.2, "r²SCAN": 82.0, "PBEsol": 75.3, "LDA": 69.7, "HSE06": 77.3}]}, {"quantity": "the polar phase's gap, in eV", "methods_and_checks": ["DFT, from structures that the learned potential PET-MAD proposed. Each semilocal functional has its own relaxations, and any other method is a single point on those of r²SCAN+rVV10. The gap counts a defect's level. The nearest checks against measurements follow. The HSE06 gap, against a film of Hf0.5Zr0.5O2: 6% too high on 1 value (mark 10%). This met our marks."], "members": [{"member": "Al", "r²SCAN+rVV10": 4.73, "r²SCAN": 4.73, "PBEsol": 4.17, "LDA": 4.16, "HSE06": 5.88}, {"member": "Sc", "r²SCAN+rVV10": 4.79, "r²SCAN": 4.8, "PBEsol": 4.24, "LDA": 4.24, "HSE06": 5.97}, {"member": "Y", "r²SCAN+rVV10": 4.85, "r²SCAN": 4.87, "PBEsol": 4.28, "LDA": 4.26, "HSE06": 5.99}, {"member": "La", "r²SCAN+rVV10": 4.72, "r²SCAN": 4.75, "PBEsol": 4.17, "LDA": 4.15, "HSE06": 5.87}], "agreement": {"margin": 0.03, "all methods": {"on_each_member's_sign": {"agree": 4, "disagree": 0}, "on_each_pair's_order": {"agree": 4, "disagree": 0, "too_close_to_tell": 2}}, "r²SCAN against r²SCAN+rVV10": {"on_each_member's_sign": {"agree": 4, "disagree": 0}, "on_each_pair's_order": {"agree": 5, "disagree": 0, "too_close_to_tell": 1}, "mean_difference": 0.015, "mean_absolute_difference_as_percent_of_the_mean_size": 0.3, "mean_absolute_difference_in_changes_between_members_as_percent_of_their_mean_size": 22.2}, "PBEsol against r²SCAN+rVV10": {"on_each_member's_sign": {"agree": 4, "disagree": 0}, "on_each_pair's_order": {"agree": 5, "disagree": 0, "too_close_to_tell": 1}, "mean_difference": -0.557, "mean_absolute_difference_as_percent_of_the_mean_size": 11.7, "mean_absolute_difference_in_changes_between_members_as_percent_of_their_mean_size": 15.6}, "LDA against r²SCAN+rVV10": {"on_each_member's_sign": {"agree": 4, "disagree": 0}, "on_each_pair's_order": {"agree": 4, "disagree": 0, "too_close_to_tell": 2}, "mean_difference": -0.57, "mean_absolute_difference_as_percent_of_the_mean_size": 11.9, "mean_absolute_difference_in_changes_between_members_as_percent_of_their_mean_size": 26.7}, "HSE06 against r²SCAN+rVV10": {"on_each_member's_sign": {"agree": 4, "disagree": 0}, "on_each_pair's_order": {"agree": 4, "disagree": 0, "too_close_to_tell": 2}, "mean_difference": 1.16, "mean_absolute_difference_as_percent_of_the_mean_size": 24.2, "mean_absolute_difference_in_changes_between_members_as_percent_of_their_mean_size": 26.7}}}, {"quantity": "the barrier to uniform reversal by the tetragonal structure, in meV per formula unit", "methods_and_checks": ["DFT, from structures that the learned potential PET-MAD proposed. Each semilocal functional has its own relaxations, and any other method is a single point on those of r²SCAN+rVV10. A barrier is its top over the starting state, so it leaves out the larger climb from any lower structure on the way. Barriers have no measured values. The nearest checks against measurements follow, for r²SCAN+rVV10. The steepest slope of a uniform reversal's energy against its polarisation, on the route where it's least, against the coercive fields along c of (111) HfO2 films with Ce, Y or Zr: 7.7 times as large on 5 values (mark 50%). This missed our marks. Films switch by nuclei and moving walls."], "members": [{"member": "Al", "r²SCAN+rVV10": 79.0, "r²SCAN": 74.3, "PBEsol": 74.8, "LDA": 77.4, "HSE06": 69.8}, {"member": "Sc", "r²SCAN+rVV10": 82.1, "r²SCAN": 81.7, "PBEsol": 76.6, "LDA": 75.2, "HSE06": 77.1}, {"member": "Y", "r²SCAN+rVV10": 79.2, "r²SCAN": 79.7, "PBEsol": 73.6, "LDA": 72.4, "HSE06": 73.7}, {"member": "La", "r²SCAN+rVV10": 85.8, "r²SCAN": 85.0, "PBEsol": 78.7, "LDA": 77.4, "HSE06": 79.6}], "agreement": {"margin": 2.0, "all methods": {"on_each_member's_sign": {"agree": 4, "disagree": 0}, "on_each_pair's_order": {"agree": 2, "disagree": 2, "too_close_to_tell": 2}}, "r²SCAN against r²SCAN+rVV10": {"on_each_member's_sign": {"agree": 4, "disagree": 0}, "on_each_pair's_order": {"agree": 4, "disagree": 0, "too_close_to_tell": 2}, "mean_difference": -1.35, "mean_absolute_difference_as_percent_of_the_mean_size": 2.0, "mean_absolute_difference_in_changes_between_members_as_percent_of_their_mean_size": 68.7}, "PBEsol against r²SCAN+rVV10": {"on_each_member's_sign": {"agree": 4, "disagree": 0}, "on_each_pair's_order": {"agree": 4, "disagree": 0, "too_close_to_tell": 2}, "mean_difference": -5.6, "mean_absolute_difference_as_percent_of_the_mean_size": 6.9, "mean_absolute_difference_in_changes_between_members_as_percent_of_their_mean_size": 37.8}, "LDA against r²SCAN+rVV10": {"on_each_member's_sign": {"agree": 4, "disagree": 0}, "on_each_pair's_order": {"agree": 3, "disagree": 1, "too_close_to_tell": 2}, "mean_difference": -5.92, "mean_absolute_difference_as_percent_of_the_mean_size": 7.3, "mean_absolute_difference_in_changes_between_members_as_percent_of_their_mean_size": 88.0}, "HSE06 against r²SCAN+rVV10": {"on_each_member's_sign": {"agree": 4, "disagree": 0}, "on_each_pair's_order": {"agree": 5, "disagree": 0, "too_close_to_tell": 1}, "mean_difference": -6.48, "mean_absolute_difference_as_percent_of_the_mean_size": 7.9, "mean_absolute_difference_in_changes_between_members_as_percent_of_their_mean_size": 57.1}}}, {"quantity": "the barrier to uniform reversal across the cation planes, in meV per formula unit", "methods_and_checks": ["DFT, from structures that the learned potential PET-MAD proposed. Each semilocal functional has its own relaxations, and any other method is a single point on those of r²SCAN+rVV10. A barrier is its top over the starting state, so it leaves out the larger climb from any lower structure on the way. Barriers have no measured values. The nearest checks against measurements follow, for r²SCAN+rVV10. The steepest slope of a uniform reversal's energy against its polarisation, on the route where it's least, against the coercive fields along c of (111) HfO2 films with Ce, Y or Zr: 7.7 times as large on 5 values (mark 50%). This missed our marks. Films switch by nuclei and moving walls."], "members": [{"member": "Al", "r²SCAN+rVV10": 164.1, "r²SCAN": 176.1, "PBEsol": 161.2, "LDA": 155.5, "HSE06": 193.6}, {"member": "Sc", "r²SCAN+rVV10": 162.7, "r²SCAN": 176.0, "PBEsol": 165.0, "LDA": 161.4, "HSE06": 193.5}, {"member": "Y", "r²SCAN+rVV10": 163.7, "r²SCAN": 177.1, "PBEsol": 166.3, "LDA": 162.7, "HSE06": 194.7}, {"member": "La", "r²SCAN+rVV10": 164.2, "r²SCAN": 177.0, "PBEsol": 166.3, "LDA": 163.5, "HSE06": 193.9}], "agreement": {"margin": 2.0, "all methods": {"on_each_member's_sign": {"agree": 4, "disagree": 0}, "on_each_pair's_order": {"agree": 0, "disagree": 0, "too_close_to_tell": 6}}, "r²SCAN against r²SCAN+rVV10": {"on_each_member's_sign": {"agree": 4, "disagree": 0}, "on_each_pair's_order": {"agree": 0, "disagree": 0, "too_close_to_tell": 6}, "mean_difference": 12.9, "mean_absolute_difference_as_percent_of_the_mean_size": 7.9, "mean_absolute_difference_in_changes_between_members_as_percent_of_their_mean_size": null}, "PBEsol against r²SCAN+rVV10": {"on_each_member's_sign": {"agree": 4, "disagree": 0}, "on_each_pair's_order": {"agree": 0, "disagree": 0, "too_close_to_tell": 6}, "mean_difference": 1.03, "mean_absolute_difference_as_percent_of_the_mean_size": 1.5, "mean_absolute_difference_in_changes_between_members_as_percent_of_their_mean_size": null}, "LDA against r²SCAN+rVV10": {"on_each_member's_sign": {"agree": 4, "disagree": 0}, "on_each_pair's_order": {"agree": 0, "disagree": 0, "too_close_to_tell": 6}, "mean_difference": -2.9, "mean_absolute_difference_as_percent_of_the_mean_size": 1.8, "mean_absolute_difference_in_changes_between_members_as_percent_of_their_mean_size": null}, "HSE06 against r²SCAN+rVV10": {"on_each_member's_sign": {"agree": 4, "disagree": 0}, "on_each_pair's_order": {"agree": 0, "disagree": 0, "too_close_to_tell": 6}, "mean_difference": 30.3, "mean_absolute_difference_as_percent_of_the_mean_size": 18.5, "mean_absolute_difference_in_changes_between_members_as_percent_of_their_mean_size": null}}}, {"quantity": "the barrier on the lowest free path found, in meV per formula unit", "methods_and_checks": ["DFT, from structures that the learned potential PET-MAD proposed. Each semilocal functional has its own relaxations, and any other method is a single point on those of r²SCAN+rVV10. A barrier is its top over the starting state, so it leaves out the larger climb from any lower structure on the way. On a free path the rows of atoms needn't reverse in step, so its barrier depends on the cell's size. The main method is r²SCAN+rVV10. The other methods have only the saddle that is highest in the main one. Barriers have no measured values. The nearest checks against measurements follow, for r²SCAN+rVV10. The steepest slope of a uniform reversal's energy against its polarisation, on the route where it's least, against the coercive fields along c of (111) HfO2 films with Ce, Y or Zr: 7.7 times as large on 5 values (mark 50%). This missed our marks. Films switch by nuclei and moving walls."], "members": [{"member": "Al", "r²SCAN+rVV10": 67.6, "r²SCAN": 65.4, "PBEsol": 63.4, "LDA": 62.7}, {"member": "Sc", "r²SCAN+rVV10": 59.4, "r²SCAN": 63.8, "PBEsol": 58.4, "LDA": 58.0}, {"member": "Y", "r²SCAN+rVV10": 61.5, "r²SCAN": 65.8, "PBEsol": 60.4, "LDA": 60.4}, {"member": "La", "r²SCAN+rVV10": 60.4, "r²SCAN": 64.5, "PBEsol": 59.1, "LDA": 59.0}]}, {"quantity": "the polarisation that reverses by the tetragonal structure, in μC/cm²", "methods_and_checks": ["DFT, from structures that the learned potential PET-MAD proposed. Each semilocal functional has its own relaxations, and any other method is a single point on those of r²SCAN+rVV10. The nearest checks against measurements follow, for r²SCAN+rVV10. The polarisation by the tetragonal route, against spontaneous ones inferred from Y-doped HfO2 films: 12% off on 3 values (mark 20%). This met our marks. That polarisation, against √3 times the remanent one of (111) HfO2 films with Ce, Y or Zr: 2.1 times as large on 5 values (mark 20%); the changes are 46% off; 2 of 2 go the right way. This missed our marks. A remanent value counts only the part of a film that is polar and switches."], "members": [{"member": "Al", "r²SCAN+rVV10": 51.9, "r²SCAN": 49.8, "PBEsol": 52.4, "LDA": 55.2}, {"member": "Sc", "r²SCAN+rVV10": 52.6, "r²SCAN": 51.0, "PBEsol": 53.2, "LDA": 55.5}, {"member": "Y", "r²SCAN+rVV10": 52.1, "r²SCAN": 50.2, "PBEsol": 52.4, "LDA": 54.7}, {"member": "La", "r²SCAN+rVV10": 51.5, "r²SCAN": 49.6, "PBEsol": 51.8, "LDA": 54.1}], "agreement": {"margin": 0.3, "all methods": {"on_each_member's_sign": {"agree": 4, "disagree": 0}, "on_each_pair's_order": {"agree": 3, "disagree": 1, "too_close_to_tell": 2}}, "r²SCAN against r²SCAN+rVV10": {"on_each_member's_sign": {"agree": 4, "disagree": 0}, "on_each_pair's_order": {"agree": 4, "disagree": 0, "too_close_to_tell": 2}, "mean_difference": -1.88, "mean_absolute_difference_as_percent_of_the_mean_size": 3.6, "mean_absolute_difference_in_changes_between_members_as_percent_of_their_mean_size": 42.9}, "PBEsol against r²SCAN+rVV10": {"on_each_member's_sign": {"agree": 4, "disagree": 0}, "on_each_pair's_order": {"agree": 5, "disagree": 0, "too_close_to_tell": 1}, "mean_difference": 0.425, "mean_absolute_difference_as_percent_of_the_mean_size": 0.8, "mean_absolute_difference_in_changes_between_members_as_percent_of_their_mean_size": 31.4}, "LDA against r²SCAN+rVV10": {"on_each_member's_sign": {"agree": 4, "disagree": 0}, "on_each_pair's_order": {"agree": 4, "disagree": 0, "too_close_to_tell": 2}, "mean_difference": 2.85, "mean_absolute_difference_as_percent_of_the_mean_size": 5.5, "mean_absolute_difference_in_changes_between_members_as_percent_of_their_mean_size": 68.6}}}, {"quantity": "the polarisation that reverses across the cation planes, in μC/cm²", "methods_and_checks": ["DFT, from structures that the learned potential PET-MAD proposed. Each semilocal functional has its own relaxations, and any other method is a single point on those of r²SCAN+rVV10. The nearest checks against measurements follow, for r²SCAN+rVV10. The polarisation by the tetragonal route, against spontaneous ones inferred from Y-doped HfO2 films: 12% off on 3 values (mark 20%). This met our marks. That polarisation, against √3 times the remanent one of (111) HfO2 films with Ce, Y or Zr: 2.1 times as large on 5 values (mark 20%); the changes are 46% off; 2 of 2 go the right way. This missed our marks. A remanent value counts only the part of a film that is polar and switches."], "members": [{"member": "Al", "r²SCAN+rVV10": 70.6, "r²SCAN": 72.2, "PBEsol": 70.2, "LDA": 69.5}, {"member": "Sc", "r²SCAN+rVV10": 67.4, "r²SCAN": 68.6, "PBEsol": 67.1, "LDA": 66.8}, {"member": "Y", "r²SCAN+rVV10": 67.4, "r²SCAN": 68.7, "PBEsol": 67.2, "LDA": 66.9}, {"member": "La", "r²SCAN+rVV10": 67.3, "r²SCAN": 68.6, "PBEsol": 67.2, "LDA": 66.9}], "agreement": {"margin": 0.3, "all methods": {"on_each_member's_sign": {"agree": 4, "disagree": 0}, "on_each_pair's_order": {"agree": 3, "disagree": 0, "too_close_to_tell": 3}}, "r²SCAN against r²SCAN+rVV10": {"on_each_member's_sign": {"agree": 4, "disagree": 0}, "on_each_pair's_order": {"agree": 3, "disagree": 0, "too_close_to_tell": 3}, "mean_difference": 1.35, "mean_absolute_difference_as_percent_of_the_mean_size": 2.0, "mean_absolute_difference_in_changes_between_members_as_percent_of_their_mean_size": 12.1}, "PBEsol against r²SCAN+rVV10": {"on_each_member's_sign": {"agree": 4, "disagree": 0}, "on_each_pair's_order": {"agree": 3, "disagree": 0, "too_close_to_tell": 3}, "mean_difference": -0.25, "mean_absolute_difference_as_percent_of_the_mean_size": 0.4, "mean_absolute_difference_in_changes_between_members_as_percent_of_their_mean_size": 10.1}, "LDA against r²SCAN+rVV10": {"on_each_member's_sign": {"agree": 4, "disagree": 0}, "on_each_pair's_order": {"agree": 3, "disagree": 0, "too_close_to_tell": 3}, "mean_difference": -0.65, "mean_absolute_difference_as_percent_of_the_mean_size": 1.0, "mean_absolute_difference_in_changes_between_members_as_percent_of_their_mean_size": 22.2}}}]}